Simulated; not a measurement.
{"formula": "Gd2Cu(SeO3)4", "space_group": "P2_1/c", "property": "orbital make-up of the electronic states", "method": {"name": "r²SCAN+U (U = 3 eV on Cu), with Löwdin's projections of the states", "program": "our DFT code", "known_error": "In our tests on eleven compounds of Cr to Ni, VASP's U, which acts on other orbitals than our DFT code's, gave the d states 1 to 9 points more of the valence edge, in one made the lowest empty state another band's, and moved the d states' centre up by up to 0.4 eV and the anion's p down by up to 0.6 in the five where those were compared, while another choice of orbitals often changes a share by 10 to 60% of itself."}, "notes": ["Our DFT code projects the states on free atoms' orbitals, made orthogonal by Löwdin's method, and our own script averages over energy, so counts and shares are approximate.", "A shell's centre is the mean energy of the middle 80% of its filled states, over all its element's atoms, and its marks are the means around their 10% and 90% points. Its count includes its share of the bonds, so a formally empty shell has one too.", "What a shell has below the lowest energy that is counted, as in the 2s bands of N, O and F, is left out, so its count can be short.", "r²SCAN puts Gd's filled 4f states about 3 eV too high, and its empty ones too low.", "Energies are from the valence-band top, and states are counted down to −12 eV. A shell may have gaps between its marks, so its centre is a mean and needn't be a level. Weight in a distant band can pull a mark far out, and the centre too.", "The U lowers the filled states of the shell that it acts on and raises the empty ones, so these figures depend on its size.", "The shares of the highest filled and the lowest empty state are means over any states that are degenerate with them. Those within 0.3 eV can differ, since a flatter band nearby can outweigh that state.", "The rest of the states lies in shells that aren't named, such as most elements' outer s, or in no orbital, as between the atoms. Most metals' empty p shells aren't projected on, so their neighbours' counts and shares take in part of that weight.", "The d shell of Gd is wide enough to take in part of the neighbours' states, so its weight in the filled states can be too high.", "These states are calculated without spin–orbit coupling, which would split Gd 4f and Se 4p.", "The remaining notes are on the crystal's structure and ground state.", "In our tests on ten oxides and oxychlorides of divalent Cu, the gap in r²SCAN with a U missed measured ones by 0.4 eV on average, and was from 1.0 too narrow to 0.4 too wide.", "r²SCAN+U can choose the wrong magnetic order, or give one to a crystal that really has none."], "caution": "The crystal's structure or ground state is in some doubt; see the notes after the results.", "structure": {"cell": {"a": 10.563, "b": 6.92, "c": 8.163, "beta": 110.38}, "sites": [["Gd", "4e", 0.417, 0.1619, 0.2641], ["Cu", "2a", 0, 0, 0], ["Se", "4e", 0.1374, 0.1652, 0.3799], ["Se", "4e", 0.3124, 0.6764, 0.364], ["O", "4e", 0.0563, 0.1189, 0.825], ["O", "4e", 0.1548, 0.1126, 0.182], ["O", "4e", 0.3025, 0.2243, 0.4731], ["O", "4e", 0.3429, 0.6139, 0.573], ["O", "4e", 0.3919, 0.5076, 0.2802], ["O", "4e", 0.4382, 0.6511, 0.9096]], "relaxed_in": "r²SCAN+U (U = 3 eV on Cu)", "starting_structure": "a measured one from the Crystallography Open Database"}, "values": {"filled_shells": {"Gd 5d": {"electrons_per_atom": 1.1, "centre_eV": -3.38, "lower_mark_eV": -6.7, "upper_mark_eV": -1.1}, "Gd 4f": {"electrons_per_atom": 7.1, "centre_eV": -3.0, "lower_mark_eV": -3.2, "upper_mark_eV": -2.6}, "Cu 3d": {"electrons_per_atom": 9.2, "centre_eV": -3.45, "lower_mark_eV": -5.6, "upper_mark_eV": -1.7}, "Se 4p": {"electrons_per_atom": 2.1, "centre_eV": -4.83, "lower_mark_eV": -6.6, "upper_mark_eV": -1.3}, "O 2p": {"electrons_per_atom": 4.9, "centre_eV": -2.77, "lower_mark_eV": -6.2, "upper_mark_eV": -0.7}}, "shares_within_0.3_eV_of_the_valence_band_top_percent": {"O 2p": 77, "Cu 3d": 7, "Se 4p": 6, "Gd 5d": 1, "Gd 4f": 1, "the rest": 8}, "shares_within_0.3_eV_of_the_conduction_band_bottom_percent": {"Cu 3d": 63, "O 2p": 28, "Se 4p": 2, "Gd 5d": 1, "the rest": 6}, "shares_of_the_highest_filled_state_percent": {"O 2p": 77, "Cu 3d": 11, "Se 4p": 5, "the rest": 7}, "shares_of_the_lowest_empty_state_percent": {"Cu 3d": 62, "O 2p": 25, "Gd 5d": 3, "Se 4p": 3, "the rest": 7}, "other_spins_edge_below_the_valence_band_top_eV": 0.09, "other_spins_edge_above_the_conduction_band_bottom_eV": 1.76, "top_and_bottom_have_opposite_spins": true}, "ground_state": {"method": "r²SCAN+U", "program": "our DFT code", "energy_above_hull_meV_per_atom": 0, "magnetic_order": "ferrimagnetic", "kind_of_order_is_decided_in_this_method": false}, "notes_on_the_results": {"notes": ["The remaining notes are on the crystal's structure and ground state.", "The magnetic order is undecided, since the lowest states are too close to rank with confidence.", "The electrons with a U may settle in several states, and this is the lowest that a search found in this cell."]}, "run_times": {"this_property": ["Our DFT code, r²SCAN+U single point with density of states (38 atoms, 48 k-points, 384-point k-mesh for the density of states, spin-polarised): 6.2 min on 16 vCPUs (AMD EPYC)."]}}